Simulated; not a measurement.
{"molecule": "Hf(OiPr)3", "what": "The cross section and rate for the ionisation of triisopropoxohafnium by electrons, with its polarisability, in the gas", "formula": "C9H21HfO3", "ligands": {"OiPr": "isopropoxo"}, "about": "Each species is calculated as one molecule in vacuum, in its lowest form found. Molecules are chosen to fill series, and some have never been made.", "series": ["The ions of M(OiPr)3, in the gas", "The ions of HfX3, in the gas", "The ions of HfCl₃₋ₙ(OiPr)ₙ, in the gas", "The ions of Hf(NMe2)₃₋ₙ(OiPr)ₙ, in the gas", "The ions of Hf(OiPr)ₙ, in the gas"], "method": {"structure": "The lowest form found of the neutral, a doublet, from starts that the learned potential OrbMol-v2 proposed. It was relaxed in ωB97X-D3(BJ), in PySCF.", "cross_section": "The binary-encounter-Bethe (BEB) model of Kim and Rudd (Phys. Rev. A 50, 3954), a formula with no fitted constant, on the binding and kinetic energies of Hartree–Fock orbitals from PySCF 2.15.1. Those are in def2-TZVP. The level with the largest share (100%) of the orbital that ωB97X-D3(BJ)'s ion lacks is moved to ωB97M-V's vertical ionisation energy, as is any that lies above that, and the others keep Hartree–Fock's energies, which are often too deep. The rates depend strongly on those levels, so they're rougher than the peak. It's the total over all the ions that a collision gives, but leaves out excitation followed by autoionisation. Orbitals of like energies are listed together. Atoms beyond Ne have that basis uncontracted, and SBKJC core potentials, after Huo and Kim (Chem. Phys. Lett. 319, 576). Ionisation from those cores is left out.", "on_G₀W₀'s_levels": "The same sum, on ωB97X-D3(BJ)'s orbitals in that basis, with their binding energies from PySCF's G₀W₀ (density-fitted, by analytic continuation), and with no level moved. Each estimates a band of the photoelectron spectrum, without spin–orbit coupling, though beyond about 20 eV a real band often breaks up into satellites. Levels that DFT puts deeper than 40 eV only keep DFT's energies, and are marked so. A level's make-up is Löwdin's, in the free atoms' orbitals. Each spin has levels of its own, which only roughly stand for the ion's multiplets.", "dipole_and_polarisability": "ωB97M-V without its VV10 term, in PySCF, with all electrons in x2c-TZVPPall and diffuse functions. The polarisability is the electronic part alone, from the dipole in small static fields."}, "checks_against_measurements": ["On 1 measured peak cross section of a transition metal's compound, BEB on Hartree–Fock's levels is off by 0.30 Å² (2.0%), but that is too few to judge. BEB on G₀W₀'s levels is off by 9.7%.", "The rates, and the cross sections away from the peak, aren't checked.", "On 23 measured first photoelectron bands of transition metals' compounds (mostly closed shells), G₀W₀ is off by a mean of 0.25 eV (2.6%) and at most 0.7 eV, which passes the limit of 5% that was set beforehand. Their deeper levels aren't checked.", "On 16 measured polarisabilities (of hydrides, halides, three metallocenes and OsO4), ωB97M-V is off by a mean of 0.31 Å³ (3.6%), which passes the limit of 6% that was set beforehand, as do its trends. It had no case like this one, so this counts as unchecked."], "vertical_ionisation_energy_eV": {"ωB97M-V": 6.01, "PBE0-D3(BJ)": 6.05, "r²SCAN-D4": 6.12, "B2GP-PLYP-D3(BJ)": 5.95}, "Hartree–Fock_orbitals_[binding_eV,kinetic_eV,electrons]": [[6.8, 22.3, 1, "moved to the ionisation energy"], [11.3, 54.2, 2], [11.4, 48.6, 2], [11.7, 47.3, 7], [11.8, 49.2, 1], [13.6, 34.5, 7], [13.9, 36.1, 5], [14.5, 27.7, 6], [14.5, 36.8, 6], [16.1, 35.5, 6], [16.6, 35.0, 6], [17.7, 35.0, 6], [21.4, 41.0, 6], [25.3, 35.1, 6], [27.8, 41.6, 6], [35.2, 68.8, 5], [35.7, 69.3, 1], [43.2, 44.4, 1], [44.7, 43.2, 5], [80.7, 33.1, 2], [305.6, 436.0, 18], [558.4, 794.4, 6]], "BEB_cross_section_Å²": {"8 eV": 0.565, "10 eV": 1.05, "12 eV": 1.6, "15 eV": 3.9, "20 eV": 10.5, "30 eV": 20.7, "50 eV": 29.7, "70 eV": 32.1, "100 eV": 31.7, "200 eV": 25.6, "500 eV": 15.3, "1000 eV": 9.32}, "its_peak": {"eV": 79, "Å²": 32.2}, "BEB_rate_coefficient_for_Maxwellian_electrons_m³_per_s": {"kT = 2 eV": {"value": 1.5e-15, "with_the_methods'_highest_and_lowest_ionisation_energies": [1.4e-15, 1.5e-15]}, "kT = 3 eV": {"value": 7.6e-15, "with_the_methods'_highest_and_lowest_ionisation_energies": [7.4e-15, 7.8e-15]}, "kT = 5 eV": {"value": 4.1e-14, "with_the_methods'_highest_and_lowest_ionisation_energies": [4.1e-14, 4.2e-14]}, "kT = 10 eV": {"value": 2.1e-13, "with_the_methods'_highest_and_lowest_ionisation_energies": [2.1e-13, 2.1e-13]}}, "on_G₀W₀'s_levels": {"G₀W₀_levels_[binding_eV,kinetic_eV,electrons,make-up]": [[6.0, 22.5, 1, "56% Hf 5d, 41% Hf 6s"], [9.9, 59.2, 2, "71% O 2p, 22% C 2p"], [10.1, 52.1, 2, "64% O 2p"], [10.4, 50.7, 8, "53% O 2p, 24% C 2p"], [12.8, 35.0, 12, "49% C 2p, 33% H 1s"], [13.4, 39.1, 4, "46% C 2p, 26% H 1s"], [13.6, 35.7, 2, "49% C 2p, 28% H 1s"], [13.7, 28.0, 6, "59% C 2p, 37% H 1s"], [14.7, 34.1, 6, "60% C 2p"], [15.3, 34.6, 6, "57% C 2p"], [16.2, 35.4, 6, "48% C 2p, 24% O 2p"], [19.1, 42.2, 4, "27% H 1s, 26% C 2s"], [19.3, 42.3, 2, "26% C 2s, 25% H 1s"], [22.4, 36.0, 6, "48% C 2s, 33% H 1s"], [24.2, 43.5, 6, "50% C 2s, 22% H 1s"], [29.8, 68.6, 6, "59% O 2s"], [39.2, 44.0, 1, "100% Hf 5p"], [40.5, 42.9, 5, "94% Hf 5p", "DFT's"], [72.4, 33.5, 2, "98% Hf 5s", "DFT's"], [279.7, 435.5, 18, "99% C 1s", "DFT's"], [522.2, 793.8, 6, "100% O 1s", "DFT's"]], "BEB_cross_section_Å²": {"8 eV": 0.542, "10 eV": 1.03, "12 eV": 2.34, "15 eV": 5.83, "20 eV": 13.9, "30 eV": 25.5, "50 eV": 35.0, "70 eV": 37.1, "100 eV": 36.3, "200 eV": 29.0, "500 eV": 17.1, "1000 eV": 10.4}, "its_peak": {"eV": 75, "Å²": 37.2}, "BEB_rate_coefficient_for_Maxwellian_electrons_m³_per_s": {"kT = 2 eV": 1.8e-15, "kT = 3 eV": 9.9e-15, "kT = 5 eV": 5.4e-14, "kT = 10 eV": 2.6e-13}, "agreement": "Its first level, at 6.05 eV, is 1% above ωB97M-V's vertical ionisation energy. Its peak is 15% above that on Hartree–Fock's levels, and its rate at kT = 3 eV is 29% above theirs."}, "in_ωB97M-V": {"dipole_moment_D": 0.31, "mean_polarisability_Å³": 26.8}, "atoms_in_ωB97X-D3(BJ)_Å": "Hf 0.000 0.000 0.000; C -1.190 0.025 3.894; C -1.342 -1.081 2.854; C -0.645 -2.371 3.274; O -0.833 -0.646 1.618; H -1.627 -0.276 4.859; H -1.695 0.943 3.555; H -0.123 0.254 4.050; H -2.420 -1.291 2.717; H 0.432 -2.190 3.419; H -1.064 -2.758 4.217; H -0.765 -3.142 2.497; C 2.043 -1.290 -3.251; C 1.119 -2.091 -2.339; C 1.834 -3.262 -1.670; O 0.572 -1.246 -1.357; H 2.888 -0.884 -2.671; H 2.447 -1.922 -4.059; H 1.499 -0.449 -3.706; H 0.282 -2.488 -2.944; H 1.142 -3.808 -1.011; H 2.228 -3.964 -2.421; H 2.675 -2.893 -1.061; C 1.140 3.392 -1.900; C 0.758 3.216 -0.433; C -0.409 4.110 -0.025; O 0.433 1.870 -0.186; H 1.975 2.723 -2.162; H 1.446 4.429 -2.107; H 0.282 3.144 -2.546; H 1.633 3.471 0.194; H -1.297 3.876 -0.636; H -0.665 3.949 1.033; H -0.159 5.173 -0.166", "run_times": ["ωB97X-D3(BJ) relaxations of a neutral species, with its vibrations, and its single points in four functionals and with spin–orbit coupling, and its ions at that structure, its Hartree–Fock orbitals and its dipole in small fields, in PySCF (34 atoms): 4,669 s on 16 vCPUs (Intel Xeon).", "ωB97X-D3(BJ) single points of a neutral and its cation, with the neutral's Hartree–Fock orbitals and G0W0 levels, in PySCF (34 atoms): 1,464 s on 32 vCPUs (AMD EPYC)."]}